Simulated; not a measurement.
{"formula": "Rh2S3", "space_group": "Pbcn", "property": "relaxed structure and ground state", "method": {"name": "MS2", "program": "VASP 6.6.1", "in_general": "The crystal is relaxed with density functional theory in VASP, a plane-wave PAW code, using MS2, a meta-GGA functional, with spin. DFT starts from a learned potential's guess (PET-MAD or PET-OMat) where that lies near the starting structure, and from the starting structure too where the guess goes far. A few collinear magnetic orders are tried wherever a moment survives, and the relaxation keeps the starting symmetry unless such an order lowers it. All this is at 0 K, for perfectly ordered crystals, without zero-point energy, spin–orbit coupling, a Hubbard U or long-range dispersion forces. VASP gives the energies, forces and stresses, and our own optimiser moves the atoms and the cell, with the stress corrected for the finite cutoff. In our tests, runs on one structure settled in states up to 0.17 eV per atom apart, and volumes were up to 8% too small."}, "structure": {"cell": {"a": 8.507, "b": 6.004, "c": 6.171}, "sites": [["Rh", "8d", 0.1058, 0.249, 0.0338], ["S", "4c", 0, 0.5475, 0.25], ["S", "8d", 0.1508, 0.1093, 0.3927]], "relaxed_in": "MS2", "starting_structure": "a measured one from the Crystallography Open Database", "before_relaxation": {"space_group": "Pbcn", "cell": {"a": 8.462, "b": 5.985, "c": 6.138}, "sites": [["Rh", "8d", 0.1065, 0.2483, 0.0338], ["S", "4c", 0, 0.5475, 0.25], ["S", "8d", 0.1518, 0.1094, 0.393]]}}, "values": {"volume_Å3_per_atom": 15.76, "density_g_per_cm3": 6.36, "formation_energy_eV_per_atom": -0.586, "band_gap_eV": 0.92, "least_direct_gap_eV": 0.93, "magnetic_order": "none"}, "measured": ["Measured at an unlisted temperature: a = 8.462 Å, b = 5.985 Å and c = 6.138 Å (Parthé et al., Acta Crystallographica, 1967; COD 9007492). The relaxed volume is 1.4% larger. In the measured cell, the relaxed fractional coordinates put every atom within 0.01 Å of its measured place."], "notes_on_the_results": {"notes": ["Relaxed Rh₂S₃: space group Pbcn, 20 atoms in the primitive cell, 15.76 Å³ per atom, 6.36 g/cm³", "Neighbours: Rh has 6 S at 2.32 to 2.41 Å [RhS₆ octahedron, angles 79 to 109°]. S1 has 4 Rh (2 at 2.32 and 2 at 2.41 Å). S2 has 4 Rh (1 at 2.35, 1 at 2.38 and 2 at 2.40 Å). The shortest Rh–Rh distance is 3.22 Å.", "Formation energy: −0.586 eV per atom, from fcc Rh (space group Fm-3m) and orthorhombic S₈ (space group Fddd).", "Magnetism: no moments survive from a start with parallel spins.", "Band gap (MS2): 0.92 eV, indirect, from Γ to a point near k = (0.2, 0, 0). At their nearest, the two edges' k-points lie 0.15 Å⁻¹ apart. The least direct gap is 0.93 eV, at Γ. Here k is in the reciprocal axes of the conventional cell."]}, "run_times": {"this_calculation": ["VASP, MS2 single point (20 atoms, 3×3×3 k-mesh, spin-polarised, light settings): 6.8 min on 4 vCPUs (AMD EPYC).", "VASP, MS2 single point, 2 runs (20 atoms): 3.0 min (72 k-points) and 3.7 min (64 k-points) on 16 vCPUs (AMD EPYC).", "The learned potential PET-OMat, finite-difference Hessian to precondition DFT's relaxation (20 atoms): 10 s on 4 vCPUs (Intel Xeon).", "VASP, MS2 relaxation (20 atoms, 36 k-points, 5 steps): 8.2 min on 16 vCPUs (AMD EPYC).", "VASP, MS2 single point with band energies (20 atoms, 72 k-points, bands at 114 k-points): 13 min on 16 vCPUs (AMD EPYC).", "Together these used 7.8 vCPU-hours."]}}